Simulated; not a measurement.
{"formula": "Mg4TeSe2S", "space_group": "P-4m2", "property": "vacancy", "of": {"defect": "S vacancy", "charge": 0}, "method": {"name": "r²SCAN+rVV10 supercell, relaxed in a fixed cell", "program": "dft", "known_error": "In 25 pure metals the vacancy's energy was 0.3 eV from the measured one on average and up to 1.1 eV off, and five vacancies other than O's in compounds with a gap were 0.2 to 1.1 eV too low; no alloy or metallic compound was checked, and of magnetic compounds only two oxides, whose O vacancies were 0.3 and 0.9 eV too high."}, "notes": ["It is in a supercell of 64 atoms that repeats every 12.0 Å.", "In the compound the chemical potential of S is at most its element's, and wherever it is lower, the vacancy costs less by as much.", "Only the neutral defect was calculated, though in a crystal with a gap a charged one may cost less.", "The values leave out spin–orbit coupling.", "The remaining notes are on the crystal's structure and ground state.", "The gap in r²SCAN+rVV10 is typically 20 to 30% too narrow, by our tests."], "structure": {"cell": {"a": 4.259, "c": 11.794}, "sites": [["Mg", "2g", 0, 0.5, 0.1467], ["Mg", "2g", 0, 0.5, 0.6077], ["Te", "1a", 0, 0, 0], ["Se", "2f", 0.5, 0.5, 0.2702], ["S", "1d", 0, 0, 0.5]], "relaxed_in": "r²SCAN+rVV10", "starting_structure": "a calculated one, made by putting other elements into a structure from the Materials Project or the Crystallography Open Database and relaxing it with the learned potential PET-OMat"}, "values": {"formation_energy_with_its_atom_put_in_its_element_eV": 4.85, "the_same_with_no_atom_moved_eV": 5.03, "element_as": "orthorhombic S₈ (space group Fddd)", "change_of_net_moment_muB": 0.0}, "ground_state": {"method": "r²SCAN+rVV10", "program": "dft", "energy_above_hull_meV_per_atom": 48, "magnetic_order": "none"}, "notes_on_the_results": {"notes": ["Relaxing moves the nearest atoms: 4 Mg by 0.19 Å inwards.", "The crystal's gap in r²SCAN+rVV10 is 2.55 eV, and the vacancy leaves 2.0 electrons in it, about 0.4 eV above the valence band.", "A learned potential (PET-OMat) gave DFT its first guess, and found no other low minimum by pushing the atoms around this vacancy."]}, "run_times": {"this_property": ["The learned potential PET-OMat, relaxations of a supercell with a vacancy (63 atoms, 1 defect position): 33 s on 16 vCPUs (AMD EPYC).", "r²SCAN+rVV10 relaxation in a fixed cell, 2 runs (9 k-points, 4 steps): 37 s (63 atoms) and 41 s (64 atoms) on 16 vCPUs (Intel Xeon).", "r²SCAN+rVV10 single point, 4 runs (63 atoms): from 11 s (9 k-points) to 53 s (9 k-points, spin-polarised) on 16 vCPUs, summing to 99 s.", "r²SCAN+rVV10 single point, 2 runs (8 atoms): 12 s (72 k-points) and 15 s (128 k-points) on 4 vCPUs (Intel Xeon).", "Together these used 58 vCPU-minutes.", "Its runs, timed or not, include those on the perfect crystal, but not any shared ones behind its element's energy."]}}